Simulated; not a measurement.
{"formula": "SrNpF6", "space_group": "Fm-3m", "property": "magnetic ordering temperature, exchange couplings and magnons", "method": {"name": "r²SCAN+U (U = 1 eV on Np) fit to collinear orders' energies, with a classical Monte Carlo", "program": "The DFT code and UppASD 6.0.2", "known_error": "Our tests had too few crystals with such spins to give its error."}, "notes": ["These values belong to the calculated collinear order, which may well not be the real one, and another order would have others.", "The couplings are from the energies of collinear orders, with the relaxed crystal held. 10 runs were made, in cells of up to 32 atoms. The k-meshes have 12 to 36 points.", "The remaining notes are on the crystal's structure and ground state.", "The ground state's moments on neptunium are the spins alone, without the orbital moments that spin–orbit coupling brings. The real moments on neptunium, and their order, may be quite different, or they may vanish.", "With spin–orbit coupling a gap in r²SCAN+U is usually too narrow, so it needn't be nearer the real one than the gap without.", "r²SCAN+U can choose the wrong magnetic order, or give one to a crystal that really has none."], "caution": "Some of these results are doubtful; see the notes after them.", "structure": {"cell": {"a": 9.178}, "sites": [["Sr", "4a", 0, 0, 0], ["Np", "4b", 0.5, 0.5, 0.5], ["F", "24e", 0.2631, 0, 0]], "relaxed_in": "r²SCAN+U (U = 1 eV on Np)", "starting_structure": "a calculated one from the Open Quantum Materials Database"}, "values": {"curie_temperature_K": null}, "ground_state": {"method": "r²SCAN+U", "program": "dft", "energy_above_hull_meV_per_atom": 93, "magnetic_order": "ferromagnetic", "kind_of_order_is_decided_in_this_method": false}, "notes_on_the_results": {"notes": ["Because of the f moments of Np, none of the figures below is given as a value.", "They are fitted to E = −Σ J e·e over pairs of unit vectors, so a positive J favours parallel spins. There are 2 couplings, out to 9.2 Å, which take in those of longer bonds. The fit misses the energies by 0.00 meV per spin, where those energies span 0.03 meV per spin. The spins are Np 3.0 μB, by the orders' net moments. Spin–orbit coupling is left out, and the functional describes the f moments of Np badly, so what follows may be far from the truth.", "No coupling reaches 0.01 meV, so its spins are as good as free, and there are no values.", "The remaining notes are on the crystal's structure and ground state.", "The crystal lies 93 meV per atom above another structure of this formula, one from our own calculations in space group P2_1/m.", "The magnetic order is undecided, since the lowest states are too close to rank with confidence."]}, "run_times": {"this_property": ["r²SCAN+U single point, 8 runs (spin-polarised): from 26 s (16 atoms, 36 k-points) to 1.7 min (32 atoms, 12 k-points) on 4 vCPUs (Intel Xeon), summing to 8.3 min.", "r²SCAN+U single point, 2 runs (32 atoms, 12 k-points, spin-polarised): 28 to 35 s each on 16 vCPUs (Intel Xeon).", "Together these used 50 vCPU-minutes."]}}